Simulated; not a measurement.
{"formula": "LiAcIr2Ga2", "space_group": "P-3m1", "property": "relaxed structure and formation energy", "method": {"name": "r²SCAN", "program": "our DFT code", "known_error": "On alloys and other crystals with few anions or none in our tests, it missed measured formation enthalpies by 0.05 eV per atom and volumes by 1.5% on average."}, "notes": ["A learned potential took the relaxation's first steps, and DFT finished it. No distortion of lower symmetry was looked for, except any that an order of spins or orbitals brings, so the crystal may be unstable against one.", "The values with spin–orbit coupling rest on a further run, with no atom moved. All the others leave it out. In our tests on six compounds, our DFT code and VASP differed by 0.01 eV per atom on average in the coupling's effect on the formation energy.", "The hull is built from a list of measured and predicted phases of these elements, in the same method. Most of those were relaxed by a learned potential and then loosely by DFT, which in a few left the potential's cell as it was.", "In our tests the cohesive energies of 22 transition metals missed by 0.4 eV per atom on average, and a compound carries its elements' errors in proportion.", "The states at the Fermi level are averaged over about 0.1 eV.", "The formation energy is relative to bcc Li, fcc Ac, fcc Ir and α-Ga.", "Our list of phases has no other structure of this formula, so none was compared.", "Actinium has no stable isotope, so this crystal is radioactive."], "structure": {"cell": {"a": 4.301, "c": 7.167}, "sites": [["Li", "1a", 0, 0, 0], ["Ac", "1b", 0, 0, 0.5], ["Ir", "2d", "1/3", "2/3", 0.2023], ["Ga", "2d", "1/3", "2/3", 0.8421]], "relaxed_in": "r²SCAN", "before_relaxation": {"source": "a calculated one from the Alexandria database", "space_group": "P-3m1", "cell": {"a": 4.339, "c": 7.14}, "sites": [["Li", "1a", 0, 0, 0], ["Ac", "1b", 0, 0, 0.5], ["Ir", "2d", "1/3", "2/3", 0.2089], ["Ga", "2d", "1/3", "2/3", 0.8435]]}}, "values": {"formation_energy_eV_per_atom": -0.685, "energy_above_hull_meV_per_atom": 0, "cohesive_energy_eV_per_atom": 4.86, "band_gap_eV": 0.0, "states_at_fermi_level_per_eV_per_atom": 0.33, "unenhanced_sommerfeld_coefficient_mJ_per_K2_per_mol_of_atoms": 0.78, "density_g_per_cm3": 10.96, "volume_Å3_per_atom": 19.13, "magnetic_order": "none", "formation_energy_with_spin_orbit_eV_per_atom": -0.671, "band_gap_with_spin_orbit_eV": 0.0, "states_at_fermi_level_with_spin_orbit_per_eV_per_atom": 0.35, "dimensions_of_bonding": 3, "is_polar": false, "nearest_neighbours_Å": {"Ir–Ga": 2.5, "Li–Ga": 2.73, "Ac–Ir": 3.27}, "neighbours": {"Li": "6 Ga at 2.73 Å, 6 Ir at 2.88 Å and 2 Ac at 3.58 Å", "Ac": "6 Ir at 3.27 Å, 6 Ga at 3.49 Å and 2 Li at 3.58 Å", "Ir": "4 Ga (3 at 2.50 and 1 at 2.58 Å), 3 Li at 2.88 Å and 3 Ac at 3.27 Å", "Ga": "4 Ir (3 at 2.50 and 1 at 2.58 Å), 3 Li at 2.73 Å, 3 Ga at 3.36 Å and 3 Ac at 3.49 Å"}, "shortest_distances_of_other_pairs_Å": {"Ir–Ir": 3.82}, "lowest_mixture_of_other_formulas": [{"formula": "AcIr2Ga2", "space_group": "Fddd", "share_of_atoms": 0.417, "formation_energy_eV_per_atom": -0.8, "structure_is_by_analogy": true}, {"formula": "Li2IrGa", "space_group": "F-43m", "share_of_atoms": 0.333, "formation_energy_eV_per_atom": -0.447, "structure_is_from": "the Materials Project"}, {"formula": "AcIrGa", "space_group": "P2_13", "share_of_atoms": 0.25, "formation_energy_eV_per_atom": -0.79, "structure_is_by_analogy": true}], "energy_above_that_mixture_meV_per_atom": -5}, "notes_on_the_results": {"notes": ["No lower state came from starting with parallel spins."]}, "run_times": {"relaxation_and_ground_state": ["The learned potential PET-MAD, first guess at the structure, which DFT may not use (6 atoms): 13 s on 4 vCPUs (AMD EPYC).", "Our DFT code, r²SCAN single point, 5 runs (6 atoms): from 10 s (320 k-points, light settings) to 31 s (320 k-points, spin-polarised, light settings) on 4 vCPUs (Intel Xeon), summing to 1.8 min.", "Our DFT code, r²SCAN relaxation (6 atoms, 450 k-points, 7 steps): 95 s on 4 vCPUs (Intel Xeon).", "Our DFT code, r²SCAN single point with band energies (6 atoms, 450 k-points, bands at 237 k-points): 32 s on 4 vCPUs (Intel Xeon).", "Our DFT code, r²SCAN single point with density of states (6 atoms, 196 k-points, 1,568-point k-mesh for the density of states): 28 s on 4 vCPUs (Intel Xeon).", "Our DFT code, r²SCAN+SOC single point with density of states (6 atoms, 196 k-points, 1,568-point k-mesh for the density of states): 69 s on 16 vCPUs (Intel Xeon).", "Together these used 37 vCPU-minutes."]}}